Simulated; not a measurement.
{"formula": "Ag3Au4Sn", "space_group": "I4/mmm", "property": "Mössbauer parameters", "of": {"nucleus": "197Au"}, "method": {"name": "r²SCAN", "program": "dft", "known_error": "Those of linear gold(I) were 11 to 38% too small, and those of square-planar gold(III) up to 1.9 mm/s off, most of all where the measured one is near zero."}, "notes": ["Spin–orbit coupling is left out, which can move the gradients at and beside Au and Sn. In our tests it moved some heavy elements' by next to nothing, and Bi's in Bi₂Se₃ by over half.", "Where the asymmetry is near 1, the signs and Vzz's axis say little."], "structure": {"cell": {"a": 4.307, "c": 15.643}, "sites": [["Ag", "2a", 0, 0, 0], ["Ag", "4e", 0, 0, 0.2481], ["Au", "8g", 0, 0.5, 0.1272], ["Sn", "2b", 0, 0, 0.5]], "relaxed_in": "r²SCAN", "starting_structure": "a calculated one from the Alexandria database"}, "values": {"sites": {"Au": {"isomer_shift_mm_per_s": null, "quadrupole_splitting_mm_per_s": -0.64, "Vzz_1e21_V_per_m2": -5.37, "asymmetry": 0.88, "Vzz_axis": "at right angles to c"}}}, "ground_state": {"method": "r²SCAN", "program": "dft", "energy_above_hull_meV_per_atom": 48, "magnetic_order": "none"}, "notes_on_the_results": {"notes": ["The parameters are for atoms at rest. Velocities are for the γ ray of 77.3 keV. The splitting has the sign of eQVzz, for the ground level's tabulated quadrupole moment Q of +547 mb (Stone, IAEA, INDC(NDS)-0833, 2021).", "At Au the isomer shift comes out as +0.91 mm/s.", "By Löwdin's projections in the DFT code, Au's d orbitals hold 9.76 electrons, and dxy + dx²−y² − (dxz + dyz)/2 − dz² is −0.03, with z along the axis of Vzz. These counts move charge from anions to cations, so they compare only between sites with like neighbours, and to about 0.03 electron. A positive imbalance makes Vzz more positive, but uneven p orbitals, which aren't counted, often outweigh it.", "The isomer shift is against a source in Pt, from the density at the nucleus by a straight line that is fitted to the measured shifts of 12 sites. It misses those by nearly a fifth of their range, so the shift isn't given as a value."]}, "run_times": {"this_property": ["r²SCAN single point with electric field gradients (8 atoms, 3,087 k-points): 55 s on 4 vCPUs (Intel Xeon).", "r²SCAN single point with electric field gradients on a coarser k-mesh as a check (8 atoms, 1,600 k-points): 26 s on 4 vCPUs (Intel Xeon).", "r²SCAN single point (8 atoms, 576 k-points): 18 s on 4 vCPUs (AMD EPYC).", "Together these used 6.6 vCPU-minutes."]}}